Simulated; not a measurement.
{"formula": "K2Pa2Se5", "space_group": "Cmce", "property": "Bader charges", "method": {"name": "r²SCAN+rVV10, with Bader's analysis of the density", "program": "our DFT code", "known_error": "In our tests on over 100 crystals, our DFT code's and VASP's mean charges of an element differed by 0.01 e in the median, and by about 0.3 e at most, in perchlorates, where our DFT code's match a calculation with all the electrons."}, "notes": ["A Bader charge is not an oxidation state: in a salt it's usually smaller, and in an alloy it also counts how the atoms share the space.", "Our own script averages the atoms' charges, and gives any maximum of the density on a bond between two like atoms of a non-metal or metalloid to those atoms.", "The values leave out spin–orbit coupling.", "The remaining notes are on the crystal's structure and ground state.", "Few compounds of Pa have been made, so a missing competing phase is likelier than usual.", "A partly filled 5f shell has several states in r²SCAN, and a calculation can end in one that is up to 0.1 eV per atom above the lowest, with another gap and another ranking of the magnetic orders.", "r²SCAN puts the filled 5f levels of protactinium too high and the empty ones too low, so the real gap may be much wider than r²SCAN's.", "r²SCAN+rVV10 can choose the wrong magnetic order, or give one to a crystal that really has none."], "caution": "The crystal's structure or ground state is in some doubt; see the notes after the results.", "structure": {"cell": {"a": 15.871, "b": 7.908, "c": 7.912}, "sites": [["K", "8d", 0.2056, 0, 0], ["Pa", "8f", 0, 0.1565, 0.3434], ["Se", "4a", 0, 0, 0], ["Se", "16g", 0.1163, 0.1477, 0.6474]], "relaxed_in": "r²SCAN+rVV10", "starting_structure": "a calculated one from the Alexandria database"}, "values": {"mean_charges_e": {"K": 0.8, "Pa": 2.02, "Se": -1.13}, "mean_basin_volumes_Å3": {"K": 21.4, "Pa": 20.3, "Se": 33.0}}, "ground_state": {"method": "r²SCAN+rVV10", "program": "our DFT code", "energy_above_hull_meV_per_atom": 1, "magnetic_order": "ferromagnetic", "kind_of_order_is_decided_in_this_method": false}, "notes_on_the_results": {"notes": ["The remaining notes are on the crystal's structure and ground state.", "The ground state's moments on protactinium are the spins alone, without the orbital moments that spin–orbit coupling brings. The real moments on protactinium, and their order, may be quite different, or they may vanish.", "The magnetic order is undecided, since the lowest states are too close to rank with confidence."]}, "run_times": {"this_property": ["Our DFT code, r²SCAN+rVV10 single point with Bader charges (18 atoms, 256 k-points, spin-polarised): 3.0 min on 16 vCPUs (Intel Xeon)."]}}